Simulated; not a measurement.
{"material": "amorphous SiO₂/largely crystalline HfO₂ with an oxide layer of 50% Mo and 50% Ta", "family": "dipole layers between amorphous silica and largely crystalline hafnia", "design": {"dopant": "Mo", "codopant": "Ta", "share": 50}, "added_cations_1e14_per_cm2": {"Mo": 3.63, "Ta": 3.63}, "method": "Learned potentials made this structure. NEP89 quenched the two films, and PET-MAD relaxed them, and then, with every mass set to 25 u, melted the middle of the stack at 5000 K, held it at 3200 K for 4.5 ps, cooled it to 1400 K in 9 ps and then to 100 K, and relaxed it. r²SCAN at 500 eV (PAW, Γ point, dipole correction) then relaxed it for up to 12 steps, towards 0.12 eV/Å. Atoms tagged 0 stayed where the potentials put them, and those tagged 2 moved as one body. The undoped stacks' and crystalline oxides' values were calculated beforehand in the DFT code, with the same PAW files. A threshold shift is the vacuum step of a blank, which is the same stack with a layer of HfO₂, less this stack's.", "check_against_measurements": "This method missed its check: for six elements, differences between mean shifts were 0.32 V off, where 0.25 was allowed and predicting no change gives 0.44. That supports a large change's direction, and not its size. The other quantities are unchecked. No measured shift was compared for Mo.", "limits": "There is no silicon channel, gate metal or fixed charge, and the layer was put at the interface by hand. The potentials have no explicit long-range electrostatics. PET-MAD's energies favour large dipoles more than r²SCAN's do, so it probably exaggerates differences between layers. The slab's free faces can set its gap. The melt's height is fixed by an assumed volume for each oxide, which the added thickness mostly repeats.", "note": "This is one small glass. Its step scatters from glass to glass by 0.6 to 1.2 V, depending on the layer, so only the mean of many is a prediction. A state's shares are as the DFT code divides it among the atoms, and another division would give other shares.", "zero_of_the_shifts": "The blank only adds HfO₂ to HfO₂, which should shift nothing, yet its vacuum step lies 0.26 ± 0.05 V from that of the stack with no layer, for an unknown cause. So the zero of these shifts is unsure by about that much, and those from the blank were mostly more negative than the measured ones.", "threshold_shift_of_all_cells_V": {"mean": -0.344, "standard_error": 0.074, "cells": 125, "mean_from_the_stack_with_no_layer": -0.078}, "r2SCAN": {"vacuum_step_hafnia_less_silica_eV": -2.341, "slab_gap_eV": 2.061, "highest_filled_state_shares": {"O": 0.95, "Si": 0.03, "Hf": 0.0, "Ta": 0.02, "Mo": 0.0}, "lowest_empty_state_shares": {"O": 0.36, "Si": 0.0, "Hf": 0.04, "Ta": 0.0, "Mo": 0.6}, "threshold_shift_V": 1.325, "largest_force_left_eV_per_angstrom": 1.084, "dopants": {"Mo": {"effective_coordination_number": 4.26, "oxygen_bond_angstrom": 1.813, "share_of_its_oxygens_on_Si": 0.06, "share_of_its_oxygens_on_Hf": 0.61}, "Ta": {"effective_coordination_number": 4.78, "oxygen_bond_angstrom": 1.92, "share_of_its_oxygens_on_Si": 0.3, "share_of_its_oxygens_on_Hf": 0.4}}, "Si_O_Si_bridges": 44, "oxygens_on_one_Si": 8, "O_O_bonds": 0}, "structure_from_the_learned_potentials": {"cell_angstrom": [10.5, 10.5, 30.0], "elements": "O Si O O O Si Si Si Si O O Si O O O O Si O O O O O O Si O Si O O O O O Si O O O O Si O O Si O O Si O Si Si O O O Si Si Si Si O Si Si O Si O O O Si Si O O O O O O O O O O Hf O O O Hf Hf Hf O O O Hf O O O O Hf Hf Hf Hf O Hf Hf O O O O O Hf Hf O O O Hf Hf Hf O O O O O O O Hf O O O O O O O Hf O O Hf Hf Hf O O Hf O O O O Hf O O O O O O Hf Ta O Ta O Mo Mo O Mo O O O O Mo O O O O O Ta O O Ta O O O O O O O O", "tags": "100111011111110000011000110101110111101010111000010100011101000001110001222211122121211111112122112221212221222211121112211212122111221122112212111111111111111111111111111111", "positions_angstrom": [[5.085, 0.408, 11.19], [4.524, 10.298, 5.696], [1.972, 4.996, 6.242], [3.042, 10.164, 9.755], [2.887, 7.747, 11.028], [3.574, 4.437, 9.888], [3.104, 3.962, 6.813], [9.951, 6.592, 12.084], [5.921, 9.469, 10.974], [0.817, 8.778, 9.919], [9.348, 5.25, 12.73], [2.159, 9.156, 10.679], [3.83, 2.851, 10.289], [7.338, 3.888, 10.64], [4.598, 0.019, 7.334], [3.506, 0.895, 5.033], [0.924, 6.164, 6.708], [7.426, 4.479, 6.09], [9.435, 8.549, 8.406], [1.031, 6.639, 12.488], [7.506, 9.568, 10.603], [1.912, 10.171, 6.638], [0.801, 6.593, 8.277], [9.848, 1.529, 6.041], [9.049, 7.769, 12.737], [8.644, 4.52, 14.002], [3.828, 8.836, 5.472], [7.687, 1.584, 11.46], [4.62, 3.964, 6.146], [2.381, 5.075, 10.837], [7.097, 6.25, 9.796], [10.452, 7.603, 9.246], [3.237, 8.404, 7.991], [5.486, 2.781, 12.218], [5.633, 7.135, 14.628], [3.612, 6.189, 13.002], [4.396, 1.848, 11.485], [7.57, 10.186, 7.29], [7.649, 3.453, 13.33], [2.565, 8.672, 6.516], [9.208, 3.581, 18.013], [9.697, 3.078, 6.447], [7.059, 2.971, 11.928], [5.543, 7.905, 11.371], [5.138, 6.073, 13.555], [2.15, 1.126, 5.916], [9.974, 0.565, 7.354], [9.91, 5.659, 6.324], [6.497, 2.114, 6.677], [5.904, 6.417, 10.895], [7.138, 0.727, 6.106], [8.483, 0.308, 10.955], [8.919, 4.444, 6.795], [8.658, 4.427, 8.414], [4.135, 9.626, 8.619], [7.314, 4.71, 9.275], [5.456, 9.239, 9.373], [2.49, 6.385, 11.824], [6.092, 4.233, 8.292], [2.326, 1.334, 16.548], [2.488, 2.455, 6.812], [8.942, 10.105, 8.172], [6.124, 3.7, 6.748], [1.508, 7.546, 6.034], [8.492, 1.073, 5.261], [6.185, 5.742, 12.371], [9.159, 0.503, 9.531], [9.849, 6.693, 10.456], [3.309, 4.565, 8.278], [6.03, 0.002, 5.16], [0.724, 1.404, 5.184], [4.737, 5.499, 10.259], [3.682, 2.736, 23.149], [5.432, 3.853, 23.43], [0.185, 5.263, 22.948], [5.425, 5.224, 24.899], [2.002, 9.375, 21.302], [7.138, 5.209, 20.844], [5.219, 2.322, 18.841], [7.184, 1.27, 24.54], [7.182, 0.013, 22.958], [8.658, 1.324, 20.851], [1.931, 10.474, 24.912], [7.182, 10.368, 20.856], [7.179, 7.987, 23.141], [5.451, 9.319, 21.35], [9.329, 9.489, 17.248], [5.611, 6.503, 20.267], [0.794, 3.145, 15.79], [3.682, 0.184, 20.847], [0.061, 0.339, 20.86], [5.422, 8.06, 19.07], [3.67, 5.264, 22.948], [0.114, 5.603, 20.872], [8.935, 3.852, 23.433], [8.928, 5.226, 24.9], [0.668, 9.801, 14.967], [0.012, 1.995, 19.497], [8.937, 10.474, 24.91], [5.432, 10.475, 24.913], [5.429, 9.105, 23.44], [3.701, 5.358, 20.758], [3.679, 0.012, 22.956], [4.97, 3.144, 16.895], [0.184, 2.737, 23.151], [3.675, 6.515, 24.534], [1.932, 3.854, 23.437], [1.936, 2.825, 19.631], [0.184, 0.014, 22.952], [0.178, 7.988, 23.144], [5.436, 2.417, 24.959], [1.924, 7.667, 24.963], [6.546, 9.605, 12.826], [1.758, 6.736, 21.025], [5.4, 4.311, 21.44], [3.683, 1.267, 24.54], [3.895, 3.851, 19.447], [8.947, 9.354, 21.32], [0.775, 4.646, 19.261], [1.935, 2.416, 24.967], [5.43, 7.664, 24.962], [4.896, 0.364, 17.354], [3.408, 1.417, 19.14], [7.177, 6.517, 24.529], [1.898, 1.348, 21.079], [7.175, 5.263, 22.944], [1.956, 8.221, 19.586], [8.93, 9.105, 23.436], [0.184, 1.266, 24.54], [8.872, 6.588, 20.352], [6.912, 3.738, 19.478], [9.139, 8.088, 18.889], [7.186, 2.738, 23.146], [8.925, 7.667, 24.96], [5.57, 1.22, 20.501], [2.023, 3.59, 17.544], [1.928, 9.105, 23.437], [3.677, 7.988, 23.15], [10.257, 1.561, 16.678], [3.449, 5.65, 16.587], [1.929, 5.225, 24.91], [8.933, 2.417, 24.966], [7.223, 8.977, 19.286], [0.178, 6.519, 24.533], [7.144, 7.031, 15.961], [7.828, 5.52, 15.024], [1.667, 5.55, 17.753], [8.956, 4.096, 21.139], [3.335, 10.449, 16.606], [4.016, 4.186, 15.813], [3.201, 1.576, 12.57], [9.861, 0.017, 15.933], [9.699, 3.711, 14.874], [0.234, 9.417, 19.43], [8.298, 6.963, 17.498], [2.015, 4.102, 21.3], [8.578, 2.66, 19.289], [5.727, 7.476, 17.248], [9.362, 10.373, 12.249], [3.792, 9.169, 19.472], [0.532, 7.047, 18.521], [7.442, 1.527, 18.517], [2.085, 0.462, 13.578], [0.78, 5.321, 16.201], [8.545, 0.332, 14.763], [8.216, 9.33, 13.41], [2.447, 9.142, 17.382], [3.414, 10.173, 14.753], [3.163, 6.546, 18.975], [2.686, 3.506, 14.906], [0.956, 1.767, 14.176], [1.733, 9.87, 12.092], [5.13, 4.665, 14.503], [8.007, 8.422, 15.15]]}, "structure_after_r2SCAN": {"cell_angstrom": [10.5, 10.5, 30.0], "elements": "O Si O O O Si Si Si Si O O Si O O O O Si O O O O O O Si O Si O O O O O Si O O O O Si O O Si O O Si O Si Si O O O Si Si Si Si O Si Si O Si O O O Si Si O O O O O O O O O O Hf O O O Hf Hf Hf O O O Hf O O O O Hf Hf Hf Hf O Hf Hf O O O O O Hf Hf O O O Hf Hf Hf O O O O O O O Hf O O O O O O O Hf O O Hf Hf Hf O O Hf O O O O Hf O O O O O O Hf Ta O Ta O Mo Mo O Mo O O O O Mo O O O O O Ta O O Ta O O O O O O O O", "tags": "100111011111110000011000110101110111101010111000010100011101000001110001222211122121211111112122112221212221222211121112211212122111221122112212111111111111111111111111111111", "positions_angstrom": [[5.207, 0.363, 11.151], [4.524, 10.298, 5.696], [1.972, 4.996, 6.242], [3.105, 10.144, 9.794], [2.965, 7.669, 11.008], [3.64, 4.432, 9.882], [3.104, 3.962, 6.813], [10.042, 6.55, 12.082], [5.964, 9.417, 10.83], [0.887, 8.771, 9.889], [9.5, 5.125, 12.593], [2.23, 9.079, 10.673], [3.993, 2.856, 10.273], [7.377, 3.758, 10.608], [4.598, 0.019, 7.334], [3.506, 0.895, 5.033], [0.924, 6.164, 6.708], [7.426, 4.479, 6.09], [9.435, 8.549, 8.406], [1.119, 6.625, 12.496], [7.538, 9.534, 10.598], [1.912, 10.171, 6.638], [0.801, 6.593, 8.277], [9.848, 1.529, 6.041], [9.107, 7.614, 12.86], [8.874, 4.443, 13.924], [3.828, 8.836, 5.472], [7.884, 1.519, 11.598], [4.62, 3.964, 6.146], [2.46, 5.0, 10.891], [7.141, 6.184, 9.875], [10.471, 7.616, 9.241], [3.237, 8.404, 7.991], [5.623, 2.688, 12.254], [5.787, 6.9, 14.755], [3.69, 6.142, 13.068], [4.531, 1.826, 11.458], [7.57, 10.186, 7.29], [7.784, 3.42, 13.353], [2.565, 8.672, 6.516], [9.803, 3.498, 17.711], [9.697, 3.078, 6.447], [7.191, 2.903, 11.958], [5.652, 7.919, 11.423], [5.203, 5.896, 13.656], [2.15, 1.126, 5.916], [9.974, 0.565, 7.354], [9.91, 5.659, 6.324], [6.497, 2.114, 6.677], [5.941, 6.398, 10.956], [7.138, 0.727, 6.106], [8.563, 0.228, 10.976], [8.919, 4.444, 6.795], [8.658, 4.427, 8.414], [4.135, 9.626, 8.619], [7.322, 4.665, 9.294], [5.471, 9.144, 9.298], [2.583, 6.324, 11.862], [6.092, 4.233, 8.292], [3.053, 0.708, 16.914], [2.488, 2.455, 6.812], [8.942, 10.105, 8.172], [6.124, 3.7, 6.748], [1.508, 7.546, 6.034], [8.492, 1.073, 5.261], [6.203, 5.67, 12.401], [9.154, 0.498, 9.526], [9.896, 6.736, 10.475], [3.309, 4.565, 8.278], [6.03, 0.002, 5.16], [0.724, 1.404, 5.184], [4.754, 5.549, 10.259], [4.196, 2.894, 22.849], [5.946, 4.011, 23.13], [0.699, 5.421, 22.648], [5.939, 5.382, 24.599], [2.429, 9.554, 21.049], [7.627, 5.58, 20.551], [5.854, 3.05, 19.25], [7.698, 1.428, 24.24], [7.696, 0.172, 22.658], [9.306, 1.555, 20.737], [2.444, 10.632, 24.612], [7.725, 10.698, 20.522], [7.693, 8.145, 22.841], [5.994, 9.529, 20.978], [9.96, 9.312, 16.921], [5.997, 6.787, 20.208], [0.982, 3.139, 15.82], [4.25, 0.383, 20.569], [0.636, 0.451, 20.599], [5.896, 8.375, 18.833], [4.184, 5.422, 22.648], [0.651, 5.805, 20.56], [9.449, 4.01, 23.133], [9.442, 5.385, 24.6], [1.224, 9.56, 14.841], [0.585, 2.15, 19.33], [9.451, 10.632, 24.61], [5.946, 10.633, 24.613], [5.943, 9.263, 23.14], [4.118, 5.716, 20.531], [4.193, 0.17, 22.656], [5.399, 3.118, 17.077], [0.698, 2.895, 22.851], [4.189, 6.673, 24.234], [2.446, 4.012, 23.137], [2.526, 2.968, 19.434], [0.697, 0.173, 22.652], [0.692, 8.147, 22.844], [5.95, 2.575, 24.659], [2.438, 7.825, 24.663], [6.778, 9.635, 12.986], [2.321, 6.895, 20.899], [5.922, 4.281, 20.988], [4.197, 1.426, 24.24], [4.211, 4.276, 19.183], [9.437, 9.547, 21.017], [1.264, 4.678, 19.032], [2.448, 2.575, 24.667], [5.944, 7.823, 24.662], [5.436, -0.818, 16.978], [4.208, 1.767, 19.065], [7.691, 6.676, 24.229], [2.46, 1.49, 20.838], [7.688, 5.421, 22.644], [2.38, 8.355, 19.386], [9.444, 9.263, 23.136], [0.698, 1.424, 24.24], [9.298, 6.792, 20.284], [7.638, 4.217, 19.112], [9.553, 8.22, 18.697], [7.7, 2.896, 22.846], [9.439, 7.825, 24.66], [6.099, 1.552, 20.635], [2.536, 3.613, 17.341], [2.442, 9.263, 23.137], [4.191, 8.146, 22.85], [10.854, 1.417, 16.762], [3.784, 5.592, 16.426], [2.442, 5.383, 24.61], [9.447, 2.576, 24.666], [7.725, 9.228, 18.985], [0.692, 6.677, 24.233], [7.411, 6.901, 15.976], [8.168, 5.447, 15.002], [2.118, 5.643, 17.572], [9.526, 4.244, 20.802], [3.775, 9.757, 16.356], [4.219, 3.904, 15.971], [3.328, 1.537, 12.518], [10.489, -0.011, 15.736], [10.03, 3.638, 14.689], [0.725, 9.585, 19.115], [8.701, 6.96, 17.467], [2.486, 4.273, 21.064], [9.247, 2.894, 19.22], [6.137, 7.072, 17.404], [9.524, 10.178, 12.147], [4.157, 9.374, 19.207], [0.885, 7.022, 18.619], [7.88, 1.762, 18.748], [2.325, 0.348, 13.545], [1.058, 5.328, 16.147], [9.061, 0.28, 14.715], [8.418, 9.278, 13.498], [2.792, 8.446, 17.04], [3.771, 9.995, 14.511], [3.541, 6.703, 18.794], [2.979, 3.042, 15.007], [1.102, 1.488, 14.346], [1.867, 9.774, 12.104], [5.185, 4.454, 14.532], [8.016, 8.458, 15.261]]}, "run_times": ["melt and quench of 2 cells with the learned potential PET-MAD, 64 runs (174 atoms): 3,138 to 5,772 s each on 4 vCPUs (AMD EPYC, Intel Xeon).", "r²SCAN relaxation, 128 runs (174 atoms): 139 to 947 s each on 16 vCPUs (AMD EPYC, Intel Xeon).", "HSE06 single point, 4 runs (174 atoms): 534 to 1,585 s each on 16 vCPUs (AMD EPYC, Intel Xeon)."]}